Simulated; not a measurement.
{"formula": "Sr4Mn3O8Cl2", "space_group": "I4/mmm", "property": "lattice thermal conductivity", "of": {"temperature_K": 300}, "method": {"name": "the phonons' Boltzmann equation with three-phonon, four-phonon and isotope scattering but none by spins, and wave-like tunnelling between branches, on forces from r²SCAN+U+rVV10", "program": "The DFT code, phono3py 4.13 and FourPhonon 1.3, with our own scripts for the force constants", "known_error": "In our test of r²SCAN near 300 K on 44 crystals that are bonded in three dimensions, it lay typically 13% above single crystals' measured values and 50% above polycrystals', and one in ten was off by a factor of 2. None of those was a metal or a magnet, or held hydrogen."}, "notes": ["The crystal is taken as perfectly ordered, and any mixing of its elements on one kind of site, as in a solid solution, would usually lower the conductivity, and greatly if their masses differ widely.", "The conductivity is a mean over directions, for the perfect lattice as it is at 0 K, whether or not that survives to this temperature.", "The force constants were fitted to the forces in 34 randomly displaced supercells, with Born charges found by perturbation theory with PBEsol+U, on the crystal as relaxed in that, with a U of 3.9 eV on Mn.", "The strongest bonds set the cubic forces' share, which says little of a loosely held atom.", "The carriers' medians are weighted by the heat that each mode carries, and that of the free path needn't be the product of the other two. These medians follow whichever modes still carry the heat, so more scattering can raise them.", "The carriers' speed along a direction is only its part that way, and the figures that name no direction are of the mean.", "Branches are counted from the lowest at each wavevector.", "The phonons' mesh has 486 wavevectors, and a listed mode's share of the heat is that of all its equivalent wavevectors together. The modes nearest Γ also stand for the longer waves that the mesh misses, so their shares, and those of the lowest frequencies, depend on the mesh.", "Tunnelling between branches is in the conductivity, and is left out of the shares of the heat and of the medians.", "An element's sites are numbered in the order in which the structure lists them.", "The heat capacity and the diffusivity too are the vibrations' alone.", "Wavevectors q are in the reciprocal axes of the conventional cell.", "The remaining notes are on the crystal's structure and ground state.", "In our tests on oxides, the gap in r²SCAN with a U missed measured ones by 0.5 eV on average, and was about as often too wide as too narrow.", "r²SCAN+U+rVV10 can choose the wrong magnetic order, or give one to a crystal that really has none."], "structure": {"cell": {"a": 3.825, "c": 32.351}, "sites": [["Sr", "4e", 0, 0, 0.3214], ["Sr", "4e", 0, 0, 0.442], ["Mn", "2a", 0, 0, 0], ["Mn", "4e", 0, 0, 0.1201], ["O", "4c", 0, 0.5, 0], ["O", "4e", 0, 0, 0.0591], ["O", "8g", 0, 0.5, 0.1281], ["Cl", "4e", 0, 0, 0.2162]], "relaxed_in": "r²SCAN+U+rVV10 (U = 1.7 eV on Mn)", "starting_structure": "a calculated one from the Materials Project"}, "values": {"conductivity_W_per_m_K": 5.3, "conductivity_by_axis_W_per_m_K": {"a": 7.0, "b": 7.0, "c": 1.6}, "isotopically_pure_conductivity_W_per_m_K": 5.3, "conductivity_in_100_nm_grains_W_per_m_K": 4.2, "conductivity_by_axis_within_one_100_nm_grain_W_per_m_K": {"a": 5.7, "b": 5.7, "c": 1.3}, "frequency_below_which_heat_is_carried_in_100_nm_grains_cm-1": {"50%": 102, "90%": 334}, "percent_of_heat_by_the_lowest_three_branches_in_100_nm_grains": 36, "lattice_thermal_diffusivity_mm2_per_s": 2.1, "isochoric_heat_capacity_MJ_per_m3_K": 2.47, "heat_carriers": {"median_free_path_nm": 19, "median_speed_km_per_s": 3.1, "median_lifetime_ps": 6.5, "percent_of_heat_capacity_that_carries_half_the_heat": 1.6}, "heat_carriers_along_the_best_direction": {"median_speed_km_per_s": 2.7, "median_lifetime_ps": 6.1, "percent_of_heat_capacity_that_carries_half_the_heat": 1.0}, "heat_carriers_along_the_worst_direction": {"median_speed_km_per_s": 1.9, "median_lifetime_ps": 11, "percent_of_heat_capacity_that_carries_half_the_heat": 0.18}, "frequency_below_which_heat_is_carried_cm-1": {"50%": 90, "90%": 311}, "percent_of_heat_by_frequency_cm-1": {"0 to 50": 21, "50 to 100": 37, "100 to 150": 14, "150 to 200": 7, "200 to 250": 5, "250 to 300": 6, "300 to 350": 5, "350 to 400": 3, "over 400": 3}, "percent_of_heat_by_branch": {"1": 14, "2": 16, "3": 14, "4": 4, "5": 6, "6": 3, "7 to 51": 44}, "modes_that_carry_the_most_heat": [{"branch": 3, "at": "q = (1/9, 0, 0)", "equivalent_wavevectors": 4, "frequency_cm-1": 64, "speed_km_per_s": 6.1, "lifetime_ps": 14, "percent_of_heat": 3.8}, {"branch": 3, "at": "q = (1/9, 0, 1/3)", "equivalent_wavevectors": 8, "frequency_cm-1": 64, "speed_km_per_s": 5.0, "lifetime_ps": 10, "percent_of_heat": 3.4}, {"branch": 2, "at": "q = (1/9, 0, 1/3)", "equivalent_wavevectors": 8, "frequency_cm-1": 45, "speed_km_per_s": 4.2, "lifetime_ps": 14, "percent_of_heat": 3.2}, {"branch": 5, "at": "q = (1/9, 0, 2/3)", "equivalent_wavevectors": 8, "frequency_cm-1": 76, "speed_km_per_s": 4.6, "lifetime_ps": 11, "percent_of_heat": 2.3}, {"branch": 1, "at": "q = (1/9, 0, 1/3)", "equivalent_wavevectors": 8, "frequency_cm-1": 33, "speed_km_per_s": 3.1, "lifetime_ps": 18, "percent_of_heat": 2.3}, {"branch": 7, "at": "q = (1/9, 1/9, 1/3)", "equivalent_wavevectors": 8, "frequency_cm-1": 96, "speed_km_per_s": 5.6, "lifetime_ps": 7.5, "percent_of_heat": 2.2}, {"branch": 2, "at": "q = (1/9, 0, 0)", "equivalent_wavevectors": 4, "frequency_cm-1": 43, "speed_km_per_s": 4.3, "lifetime_ps": 16, "percent_of_heat": 2.1}, {"branch": 2, "at": "q = (1/9, 0, 2/3)", "equivalent_wavevectors": 8, "frequency_cm-1": 48, "speed_km_per_s": 4.0, "lifetime_ps": 13, "percent_of_heat": 2.0}], "heat_capacity_weighted_anharmonic_linewidth_percent_of_frequency": 2.5, "cubic_forces_at_classical_thermal_displacements_percent_of_harmonic": 16, "four_phonon_percent_of_heat_carrying_phonons_scattering": 9, "tunnelling_percent_of_conductivity": 9}, "ground_state": {"method": "r²SCAN+U+rVV10", "program": "dft", "energy_above_hull_meV_per_atom": 0, "magnetic_order": "antiferromagnetic"}, "notes_on_the_results": {"notes": ["The forces are those of the antiferromagnetic state that was calculated, at 0 K. Its spins or orbitals then have less symmetry than the crystal, so the fit averages the force constants over their domains, and misses the harmonic forces by 1.7%. Heat that the spins carry is left out, and so is their scattering of phonons. That scattering would lower the lattice's part, above all where the spins are disordered. In our test at 300 K, MnF₂, MnO and MnTe, and NiO and Fe₂O₃ with a U, came out at 0.7 to 1.4 times their measured conductivities, but Cr₂O₃ at 3.4 times.", "The conductivity would be 10% higher without four-phonon scattering, and 1% lower in the relaxation-time approximation.", "Our own correction for the longest sound waves, which phono3py's mesh samples poorly, gives 9% of the conductivity.", "The grains' walls are taken to scatter every phonon. The conductivity in grains includes 0.50 W/(m K) of tunnelling, which was calculated again with the walls' scattering added to the modes' widths. The values by axis within one grain include tunnelling.", "Tunnelling isn't calculated again for the mean values without four-phonon scattering and with one isotope of each element, but is held at 0.50 W/(m K).", "By the fitted force constants, the lowest optical mode at Γ is 62 cm⁻¹, moving the atoms mostly perpendicular to c, with 54% of its kinetic energy on Sr (47% on Sr1), 21% on Mn (21% on Mn2), 14% on O (14% on O3) and 11% on Cl; and the lowest mode of the waves that double the cell, at the zone-boundary point q = (0, 0, 1), is 27 cm⁻¹, moving the atoms mostly perpendicular to c, with 51% of its kinetic energy on Sr (35% on Sr2 and 17% on Sr1), 26% on Mn (15% on Mn2 and 11% on Mn1) and 20% on O. Under 40 cm⁻¹ the fit can be off by tens of cm⁻¹, and can hide a weak instability. A mode can be low because its atoms are heavy, so these shares needn't show which atom is held most loosely.", "A separate calculation of its harmonic spectrum, by frozen waves, found no imaginary mode at its own wavevectors."]}, "run_times": {"this_property": ["Drawing of randomly displaced supercells: 2 s on 4 vCPUs (AMD EPYC).", "r²SCAN+U+rVV10 single point, 38 runs (spin-polarised): from 58 s (102 atoms, 6 k-points) to 4.5 min (170 atoms, 2×2×2 k-mesh) on 16 vCPUs (AMD EPYC), summing to 66 min.", "PBEsol+U single point, 2 runs (34 atoms, 36 k-points, spin-polarised): 26 to 42 s each on 4 vCPUs (AMD EPYC).", "PBEsol+U single point (34 atoms, 160 k-points, spin-polarised): 73 s on 16 vCPUs (AMD EPYC).", "PBEsol+U search for the lowest filling of the orbitals (34 atoms, 9 k-points, spin-polarised, light settings): 13 s on 4 vCPUs (AMD EPYC).", "PBEsol+U relaxation, 3 runs (34 atoms, spin-polarised): from 22 s (42 k-points, 5 steps) to 27 s (60 k-points, 4 steps) on 16 vCPUs (AMD EPYC), summing to 74 s.", "PBEsol+U single point with band energies, 2 runs (34 atoms, 96 k-points, spin-polarised): 26 s (bands at 17 k-points) and 46 s (bands at 61 k-points) on 16 vCPUs (AMD EPYC).", "PBEsol+U DFPT permittivity and Born charges with their ground state (34 atoms, 60 k-points, further k-points of its own for the field's response, spin-polarised): 2.8 min on 16 vCPUs (AMD EPYC).", "phono3py and FourPhonon, phonon Boltzmann transport with three-phonon scattering and randomly sampled four-phonon processes, after a fit of force constants to given forces (17 atoms, 486 three-phonon q-points): 6.5 min on 16 vCPUs (AMD EPYC).", "Together these used 21 vCPU-hours."]}}